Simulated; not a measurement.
{"material": "amorphous Si₆₄H₂₅C₁₁ at 2.160 g/cm³", "family": "covalent amorphous films", "design": {"base": "Si", "second": "H", "second_percent": 25, "third": "C", "third_percent": 11, "fourth": null, "fourth_percent": 0, "packing": 96}, "nominal_atomic_percent": {"C": 11.0, "H": 25.0, "Si": 64.0}, "method": "One cell of this glass, which learned potentials quenched from the melt and DFT then relaxed. One cell's values scatter about the glass's. Springs hindered gas molecules from forming while it was hot, and where there is Si they also hinder any O from bonding to C or H. The density is an input. So fast a quench leaves far more dangling bonds than a real film has, and the composition may really crystallise or unmix. VASP then calculated the cells in r²SCAN+rVV10 at one k-point, without spin. A cell counts as relaxed if no force is over 0.15 eV/Å. A learned potential proposes how the ions follow a strain or a field, and directions in which it slides are pinned. That can leave one cell's modulus a fifth too high. The moduli are Voigt's averages, an upper bound. Neighbours are counted within 0.4 Å of the sum of their covalent radii but not across four-membered rings, and their means are over the atoms other than hydrogen. The mean bond length averages each kind of bond's median, and leaves out bonds to hydrogen. The formation energy is from the elements' crystals and molecules, whose runs had their own cutoff and k-meshes, with no correction. The electrons' responses are plain r²SCAN's. The spectrum is of independent electrons on a finer mesh, with the empty bands raised by HSE06's shift. The index is at 633 nm, from ε∞ in a finite field, with that spectrum's dispersion. A defect's absorption can pull a cell's index below √ε∞.", "check_against_measurements": {"summary": "Against measurements on deposited films, at their measured densities, this method's mean error, and its root-mean-square error in a change, were: Young's modulus 15% high and 31% (9 cases, and 4 with no value); index 31% high and 76% (10 cases, and 7 with no value); dielectric constant κ 4% low and 23% (13 cases, and 1 with no value). Over amorphous materials of all sorts, they were 1% high and 2% for 50 bond lengths, and 1% high and 13% for 53 coordination numbers. The index did no better than predicting no change. No formation energy or thermal conductivity was compared.", "properties": {"Young's modulus": {"bar": "missed, with an error in a change of 31%, against a bar of 22% and 143% for predicting no change", "least_change_taken_as_resolved": "37%"}, "dielectric constant κ": {"bar": "missed, with an error in a change of 23%, against a bar of 15% and 40% for predicting no change", "least_change_taken_as_resolved": "27%"}, "mean bond length": {"bar": "missed, with an error in a change of 2.7% among films, against a bar of 2% and 22% for predicting no change", "least_change_taken_as_resolved": "4%"}, "mean coordination number": {"bar": "missed, with an error in a change of 13% (15% among films), against a bar of 10% and 69% for predicting no change", "least_change_taken_as_resolved": "17%"}}, "failed": {"refractive index": "an error in a change of 76%, against a bar of 3.5% and 18% for predicting no change"}}, "caution": "Some of these results are doubtful; see the notes after them.", "atoms_in_the_cell": {"C": 13, "H": 30, "Si": 77}, "density_g_per_cm3": 2.16, "youngs_modulus_gpa": 103.799, "mean_coordination": 3.978, "mean_bond_length_angstrom": 2.276, "formation_energy_ev_per_atom": 0.173, "pressure_gpa": 1.991, "bulk_modulus_gpa": 68.876, "shear_modulus_gpa": 41.559, "failures": [], "structure_from_the_learned_potential": {"cubic_cell_side_angstrom": 12.177, "positions_angstrom": {"C": [[10.953, 2.941, 10.602], [1.021, 5.86, 1.231], [3.695, 4.384, 0.251], [1.512, 7.118, 9.443], [3.876, 6.286, 10.843], [4.303, 5.098, 6.198], [7.708, 6.428, 7.461], [3.775, 6.1, 2.709], [3.494, 4.788, 10.958], [4.584, 6.479, 9.473], [5.143, 7.901, 9.119], [8.699, 6.851, 10.737], [4.951, 8.178, 7.595]], "H": [[5.464, 7.4, 7.033], [9.923, 1.879, 6.609], [3.336, 6.445, 3.645], [9.031, 5.863, 11.055], [8.964, 10.356, 1.748], [7.074, 5.772, 0.747], [11.375, 5.573, 11.052], [8.228, 8.736, 8.51], [4.672, 5.532, 2.968], [4.615, 6.48, 11.634], [6.191, 8.022, 9.402], [3.849, 4.636, 5.317], [0.543, 5.243, 0.469], [0.36, 5.841, 2.103], [8.112, 7.375, 7.112], [7.35, 6.54, 8.478], [3.709, 3.3, 0.347], [4.705, 4.696, 0.549], [4.095, 6.973, 2.135], [3.707, 5.978, 6.436], [6.352, 3.875, 4.374], [9.043, 7.016, 9.72], [3.809, 6.32, 8.715], [3.884, 8.011, 7.38], [0.475, 6.928, 9.697], [1.541, 7.915, 8.701], [5.302, 5.42, 5.903], [1.907, 6.228, 8.953], [6.852, 6.184, 6.834], [7.608, 6.849, 10.737]], "Si": [[6.718, 3.148, 10.456], [10.367, 3.611, 3.73], [0.362, 3.225, 4.766], [9.975, 4.816, 1.653], [4.239, 9.564, 4.388], [9.839, 12.108, 11.474], [4.12, 9.076, 10.297], [2.085, 8.544, 4.709], [3.973, 11.527, 7.577], [8.957, 9.937, 8.973], [8.472, 10.251, 11.209], [7.086, 10.968, 5.728], [11.56, 8.755, 11.645], [0.653, 2.166, 1.258], [11.718, 4.496, 10.073], [2.032, 3.37, 7.904], [3.124, 11.169, 0.442], [11.239, 9.173, 9.297], [3.914, 1.051, 11.917], [5.92, 2.327, 7.059], [0.769, 10.381, 8.274], [10.787, 12.035, 3.766], [4.94, 4.551, 9.691], [8.005, 11.687, 7.727], [9.606, 10.193, 3.094], [2.778, 10.712, 9.345], [5.293, 1.502, 1.513], [2.455, 0.062, 6.002], [11.798, 11.05, 12.128], [1.869, 3.913, 10.217], [7.231, 0.553, 4.055], [5.143, 9.806, 6.54], [1.986, 11.074, 2.416], [9.165, 1.518, 0.931], [10.548, 1.398, 9.744], [0.089, 0.022, 1.969], [5.882, 0.376, 8.312], [7.411, 7.749, 3.16], [11.839, 0.245, 7.922], [7.155, 2.71, 0.597], [9.279, 1.513, 3.315], [8.862, 4.986, 7.255], [11.178, 11.11, 5.915], [4.265, 3.801, 7.567], [10.102, 8.957, 6.059], [2.539, 7.58, 10.943], [9.291, 5.24, 4.961], [1.837, 1.904, 11.424], [0.728, 4.745, 6.516], [9.188, 1.499, 7.858], [9.318, 8.163, 11.934], [11.319, 7.615, 7.566], [1.184, 7.626, 0.619], [9.459, 7.193, 1.848], [7.735, 3.207, 8.255], [7.645, 4.705, 1.634], [1.171, 10.307, 5.974], [6.401, 11.654, 2.108], [7.244, 5.477, 3.799], [3.472, 11.822, 4.003], [1.545, 11.791, 10.992], [0.811, 6.988, 5.972], [6.63, 11.357, 11.946], [5.688, 9.342, 2.452], [5.884, 2.345, 4.727], [1.188, 8.881, 2.587], [10.808, 3.049, 0.253], [0.95, 1.714, 6.603], [11.087, 8.422, 2.937], [5.777, 0.944, 10.535], [11.067, 5.278, 7.936], [8.238, 9.253, 4.734], [2.626, 5.013, 1.725], [4.0, 1.879, 3.415], [4.953, 9.789, 0.177], [1.973, 3.109, 2.997], [10.933, 7.078, 4.83]]}}, "structure_relaxed_by_dft": {"cubic_cell_side_angstrom": 12.177, "positions_angstrom": {"C": [[10.955, 2.877, 10.611], [1.037, 5.845, 1.241], [3.697, 4.358, 0.26], [1.529, 7.07, 9.462], [3.893, 6.275, 10.869], [4.298, 5.086, 6.145], [7.644, 6.475, 7.395], [3.839, 6.121, 2.691], [3.498, 4.767, 10.964], [4.596, 6.464, 9.49], [5.133, 7.893, 9.121], [8.692, 6.826, 10.647], [4.937, 8.179, 7.597]], "H": [[5.429, 7.393, 7.023], [9.938, 1.855, 6.59], [3.444, 6.451, 3.655], [9.013, 5.819, 10.931], [8.936, 10.327, 1.783], [7.218, 5.795, 0.49], [11.338, 5.556, 11.059], [8.219, 8.768, 8.496], [4.761, 5.558, 2.885], [4.645, 6.451, 11.656], [6.186, 8.033, 9.395], [3.802, 4.62, 5.284], [0.566, 5.2, 0.49], [0.378, 5.836, 2.122], [8.051, 7.448, 7.115], [7.191, 6.532, 8.384], [3.653, 3.272, 0.363], [4.731, 4.617, 0.547], [4.11, 7.01, 2.104], [3.746, 6.0, 6.378], [6.486, 3.613, 4.323], [9.091, 7.05, 9.656], [3.81, 6.302, 8.735], [3.859, 8.054, 7.38], [0.481, 6.922, 9.721], [1.592, 7.846, 8.695], [5.313, 5.349, 5.832], [1.899, 6.148, 9.002], [6.86, 6.23, 6.673], [7.598, 6.822, 10.587]], "Si": [[6.718, 3.164, 10.431], [10.356, 3.562, 3.717], [0.351, 3.231, 4.791], [10.055, 4.667, 1.562], [4.191, 9.621, 4.442], [9.782, 12.089, 11.479], [4.102, 9.066, 10.277], [2.078, 8.527, 4.713], [3.949, 11.542, 7.626], [8.964, 9.94, 9.019], [8.438, 10.197, 11.256], [7.099, 11.034, 5.828], [11.513, 8.762, 11.712], [0.682, 2.133, 1.312], [11.706, 4.452, 10.107], [1.994, 3.39, 7.913], [3.056, 11.202, 0.424], [11.237, 9.19, 9.372], [3.904, 1.06, 11.935], [5.884, 2.324, 7.09], [0.813, 10.319, 8.292], [10.773, 12.0, 3.809], [4.92, 4.533, 9.675], [8.032, 11.732, 7.817], [9.63, 10.133, 3.095], [2.767, 10.738, 9.416], [5.28, 1.523, 1.535], [2.425, 0.06, 6.054], [11.74, 11.067, 12.161], [1.856, 3.924, 10.23], [7.207, 0.524, 4.111], [5.137, 9.826, 6.573], [1.979, 11.062, 2.437], [9.112, 1.489, 0.948], [10.538, 1.348, 9.716], [0.076, 12.175, 2.012], [5.878, 0.376, 8.349], [7.043, 8.11, 3.412], [11.866, 0.184, 7.973], [7.13, 2.707, 0.581], [9.245, 1.464, 3.336], [8.83, 5.047, 7.225], [11.161, 11.072, 5.958], [4.225, 3.812, 7.548], [10.126, 8.879, 6.117], [2.548, 7.553, 10.953], [9.429, 5.295, 4.958], [1.816, 1.911, 11.437], [0.69, 4.776, 6.532], [9.188, 1.55, 7.857], [9.267, 8.075, 11.945], [11.31, 7.607, 7.688], [1.165, 7.615, 0.603], [9.643, 6.998, 1.802], [7.717, 3.236, 8.209], [7.703, 4.75, 1.445], [1.155, 10.28, 5.988], [6.432, 11.717, 2.114], [7.878, 6.027, 3.351], [3.413, 11.855, 4.039], [1.456, 11.817, 11.001], [0.828, 7.034, 6.074], [6.62, 11.365, 11.964], [5.487, 9.527, 2.406], [5.877, 2.314, 4.758], [1.212, 8.86, 2.573], [10.859, 2.905, 0.256], [0.923, 1.708, 6.639], [11.117, 8.373, 2.913], [5.767, 0.963, 10.559], [11.033, 5.273, 7.979], [8.279, 9.358, 4.856], [2.661, 5.026, 1.735], [3.991, 1.885, 3.445], [4.882, 9.848, 0.111], [1.988, 3.132, 3.035], [11.012, 7.106, 4.837]]}}, "notes_on_the_results": {"known_limit": "A later test found that the cells of amorphous Si₆₄H₂₅C₁₁ at 2.160 g/cm³ (a packing of 96) have partly unmixed. On average, Si is 91% of the atoms in a cell's richer half and 45% in the other, where a random mix would give about 71% and 57%. The means over the cells may therefore depend on their size, and needn't be a uniform film's. "}, "run_times": ["melt and quenches on learned NEPs in LAMMPS, and an anneal on PET-MAD-S 1.6, 6 runs (119 to 122 atoms): 6,171 to 6,600 s each on 4 vCPUs (AMD EPYC).", "r²SCAN+rVV10 relaxation in VASP, 6 runs (119 to 122 atoms): 599 to 1,313 s each on 16 vCPUs (AMD EPYC).", "r²SCAN response to a field in VASP, 4 runs (119 to 122 atoms): 1,068 to 3,599 s each on 16 vCPUs (AMD EPYC, Intel Xeon).", "r²SCAN+rVV10 force constants in VASP, 4 runs (119 to 122 atoms): 490 to 990 s each on 16 vCPUs (AMD EPYC, Intel Xeon).", "r²SCAN+rVV10 elastic constants in VASP, 6 runs (119 to 122 atoms): 852 to 1,840 s each on 16 vCPUs (AMD EPYC, Intel Xeon).", "HSE06 levels in VASP, 4 runs (119 to 122 atoms): 110 to 163 s each on 16 vCPUs (AMD EPYC, Intel Xeon).", "r²SCAN optical spectrum in VASP, 4 runs (119 to 122 atoms): 486 to 1,027 s each on 16 vCPUs (AMD EPYC)."]}